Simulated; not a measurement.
{"material": "amorphous La₀.₆Y₀.₄O₁.₅ on 4H-SiC", "family": "amorphous insulators on GaN and silicon carbide", "design": {"channel": "4H-SiC", "host": "La", "guest": "Y", "share": 0.4, "nitrogen": 0}, "what": "one cell of amorphous La₀.₆Y₀.₄O₁.₅", "formula": "La23Y15O57", "method": "Quenched from the melt with the learned potential PET-MAD, which also gave the vibrations, and relaxed with its cell in r²SCAN (our DFT code). The gap with vibrations is from one snapshot, so its difference from the gap at rest is noisy. A gap is at Γ. It passes over one filled level for every 20 anions, and up to as many empty ones that are spread over fewer than ten atoms. The optical permittivity is from r²SCAN in VASP.", "check_against_measurements": {"summary": "Barriers for holes were compared with 18 photoemission values from three groups, mostly of simple oxides on GaN. A change of insulator within one group's values was 0.63 eV off, against 1.03 eV for predicting no change, but among the metal oxides alone it was hardly better than predicting no change. Barriers for electrons failed the same check (1.6 eV off, no better than no change), and oxynitrides, the interface's own dipole and the other properties are unchecked.", "properties": {"barrier for holes": {"bar": "missed, with an error in a change of 0.63 eV, where 0.5 was allowed and predicting no change gives 1.03", "least_change_taken_as_resolved": "0.65 eV"}}, "failed": {"barrier for electrons": "an error in a change of 1.63 eV, against a bar of 0.50 and 1.60 for predicting no change"}}, "known_limit": "Against 12 measured cases on GaN and SiC, ten of this method's conduction edges were within about 0.8 eV, as often high as low. MgO's was about 3 eV too low, and that of an oxide of Al and Ti 1.5 eV too high. So a change in the barrier for electrons between insulators was no better than predicting none.", "caveats": ["By our own rule, a cell is partly crystallised if its cations' strongest Bragg peak is over half a perfect crystal's. Glassy ones have 0.15 to 0.4 of it, and some lie between.", "The hybrid's gaps of these glasses can miss those of real films by about 2 eV either way. Silica's is 9.9 eV against a measured 8.9 (Afanas'ev and Stesmans, 2000), and MgO's barriers on GaN are 2.3 eV for holes and 0.1 for electrons, against a measured 1.2 and 2.8 (Supardan and colleagues, 2019)."], "quench_ps": 13.8, "partly_crystallised": false, "density_g_cm3": 5.64, "optical_permittivity_zz": 3.991, "gap_ev": {"r2scan": 3.837, "hse06": 4.825, "dielectric_dependent_pbe0": 5.57, "dielectric_dependent_pbe0_with_vibrations": 5.458}, "cations": {"La": {"anions_around": 6.174, "median_bond_angstrom": 2.448}, "Y": {"anions_around": 5.933, "median_bond_angstrom": 2.277}}, "largest_force_left_ev_angstrom": 0.017, "structure_from_learned_potential": {"lattice_angstrom": [[11.659, 0.0, 0.0], [0.0, 11.659, 0.0], [0.0, 0.0, 11.659]], "sites_fractional": [["O", 0.0916, 0.3628, 0.9859], ["La", 0.6311, 0.6345, 0.0676], ["Y", 0.9565, 0.7319, 0.1565], ["O", 0.4839, 0.7379, 0.6651], ["La", 0.6878, 0.156, 0.1664], ["La", 0.8001, 0.4537, 0.2428], ["O", 0.6153, 0.504, 0.9111], ["O", 0.2312, 0.2827, 0.3748], ["O", 0.5315, 0.5412, 0.3917], ["O", 0.4922, 0.9392, 0.814], ["La", 0.4416, 0.418, 0.954], ["O", 0.2522, 0.4848, 0.2567], ["Y", 0.6097, 0.6147, 0.7577], ["O", 0.7913, 0.1019, 0.8963], ["Y", 0.1277, 0.5468, 0.9274], ["La", 0.8558, 0.6613, 0.4854], ["La", 0.6793, 0.8558, 0.3001], ["O", 0.0428, 0.1124, 0.9116], ["La", 0.4298, 0.3868, 0.2973], ["O", 0.1843, 0.1091, 0.1542], ["Y", 0.1249, 0.446, 0.4013], ["La", 0.1705, 0.9825, 0.9801], ["O", 0.9658, 0.902, 0.8369], ["O", 0.7594, 0.3333, 0.0918], ["O", 0.0243, 0.8993, 0.102], ["O", 0.3605, 0.9435, 0.0739], ["O", 0.9495, 0.2652, 0.7796], ["O", 0.9854, 0.111, 0.4008], ["Y", 0.8682, 0.9591, 0.0078], ["O", 0.5327, 0.7905, 0.18], ["La", 0.1612, 0.141, 0.4951], ["O", 0.4692, 0.2747, 0.795], ["O", 0.4863, 0.3103, 0.4819], ["O", 0.9678, 0.5495, 0.8084], ["O", 0.2828, 0.1548, 0.9229], ["O", 0.8454, 0.7552, 0.0067], ["O", 0.2073, 0.4337, 0.7716], ["O", 0.2534, 0.9394, 0.7966], ["Y", 0.1075, 0.8651, 0.7043], ["La", 0.3779, 0.9281, 0.2852], ["La", 0.6477, 0.194, 0.765], ["La", 0.1598, 0.3091, 0.1679], ["O", 0.5515, 0.125, 0.0111], ["O", 0.7459, 0.055, 0.3692], ["O", 0.75, 0.8266, 0.4894], ["Y", 0.877, 0.9693, 0.4882], ["O", 0.1581, 0.7058, 0.8119], ["La", 0.3624, 0.3628, 0.6346], ["Y", 0.8874, 0.7277, 0.8168], ["O", 0.9841, 0.3726, 0.2746], ["O", 0.7181, 0.7726, 0.7661], ["O", 0.9674, 0.8515, 0.3407], ["O", 0.2222, 0.7637, 0.5827], ["O", 0.7774, 0.0411, 0.6375], ["O", 0.816, 0.4649, 0.4415], ["Y", 0.0379, 0.0218, 0.2445], ["La", 0.3627, 0.765, 0.8199], ["O", 0.1943, 0.9718, 0.3727], ["O", 0.7459, 0.5579, 0.6394], ["O", 0.7156, 0.9529, 0.1217], ["La", 0.6157, 0.8967, 0.6453], ["O", 0.3577, 0.3183, 0.1143], ["O", 0.2965, 0.7451, 0.3293], ["O", 0.5263, 0.7239, 0.9293], ["Y", 0.1487, 0.2589, 0.8298], ["La", 0.571, 0.1306, 0.4465], ["Y", 0.1385, 0.7905, 0.4167], ["O", 0.4865, 0.5199, 0.1336], ["Y", 0.3844, 0.1384, 0.0879], ["O", 0.5281, 0.0941, 0.6416], ["O", 0.7332, 0.2946, 0.6104], ["O", 0.4814, 0.1184, 0.2593], ["Y", 0.3793, 0.0874, 0.7734], ["O", 0.3141, 0.5759, 0.9583], ["La", 0.8912, 0.417, 0.6738], ["O", 0.102, 0.633, 0.0973], ["Y", 0.6328, 0.4379, 0.5162], ["O", 0.0266, 0.3426, 0.5347], ["O", 0.2473, 0.1881, 0.6739], ["O", 0.269, 0.5113, 0.5241], ["O", 0.9721, 0.7405, 0.6357], ["La", 0.4093, 0.6554, 0.4961], ["La", 0.3125, 0.6372, 0.1518], ["Y", 0.9219, 0.0742, 0.7568], ["La", 0.1281, 0.5907, 0.6494], ["O", 0.9024, 0.113, 0.1308], ["La", 0.8623, 0.2586, 0.4307], ["O", 0.5216, 0.9196, 0.4239], ["O", 0.0303, 0.0082, 0.6095], ["O", 0.0525, 0.6175, 0.4415], ["O", 0.7955, 0.659, 0.2443], ["La", 0.5535, 0.9156, 0.0019], ["O", 0.6861, 0.2981, 0.3305], ["La", 0.9081, 0.2576, 0.9883], ["O", 0.5027, 0.5045, 0.6424]]}, "structure_after_r2scan": {"lattice_angstrom": [[11.519, 0.011, 0.085], [0.011, 11.798, -0.35], [0.085, -0.35, 11.798]], "sites_fractional": [["O", 0.0646, 0.3741, 0.981], ["La", 0.6577, 0.661, 0.0296], ["Y", 0.9631, 0.7396, 0.1562], ["O", 0.4951, 0.7394, 0.6432], ["La", 0.6764, 0.1498, 0.172], ["La", 0.6857, 0.4738, 0.2384], ["O", 0.6531, 0.5107, 0.8912], ["O", 0.2401, 0.2911, 0.4384], ["O", 0.5278, 0.5097, 0.3806], ["O", 0.4897, 0.94, 0.8099], ["La", 0.4872, 0.3903, 0.9771], ["O", 0.2636, 0.4743, 0.2668], ["Y", 0.604, 0.6153, 0.7501], ["O", 0.7886, 0.1005, 0.8942], ["Y", 0.1321, 0.549, 0.9292], ["La", 0.8632, 0.6482, 0.4817], ["La", 0.6869, 0.8481, 0.2923], ["O", 0.0364, 0.1202, 0.9183], ["La", 0.4108, 0.341, 0.3342], ["O", 0.1774, 0.1296, 0.1568], ["Y", 0.131, 0.4527, 0.4021], ["La", 0.1649, 0.9899, 0.9782], ["O", 0.9706, 0.9041, 0.8391], ["O", 0.7199, 0.3269, 0.0908], ["O", 0.0218, 0.912, 0.1037], ["O", 0.3513, 0.945, 0.0701], ["O", 0.9484, 0.2558, 0.7739], ["O", 0.9871, 0.125, 0.4142], ["Y", 0.8663, 0.9632, 0.0088], ["O", 0.5264, 0.7932, 0.1717], ["La", 0.1697, 0.125, 0.5036], ["O", 0.4814, 0.2728, 0.7998], ["O", 0.4914, 0.2934, 0.5079], ["O", 0.9682, 0.5617, 0.8201], ["O", 0.2805, 0.1711, 0.9354], ["O", 0.8544, 0.7608, 0.0047], ["O", 0.1901, 0.4322, 0.7678], ["O", 0.2472, 0.9519, 0.7939], ["Y", 0.1074, 0.8608, 0.7017], ["La", 0.3855, 0.9165, 0.28], ["La", 0.6616, 0.1925, 0.7448], ["La", 0.1749, 0.3377, 0.1357], ["O", 0.5403, 0.1127, 0.0209], ["O", 0.7501, 0.0422, 0.3595], ["O", 0.7606, 0.8222, 0.4849], ["Y", 0.8801, 0.9753, 0.4793], ["O", 0.1735, 0.702, 0.8161], ["La", 0.3544, 0.364, 0.6436], ["Y", 0.887, 0.7312, 0.8172], ["O", 0.0236, 0.3536, 0.278], ["O", 0.71, 0.7752, 0.7864], ["O", 0.9724, 0.8586, 0.3326], ["O", 0.2264, 0.765, 0.5797], ["O", 0.7804, 0.0393, 0.6371], ["O", 0.7865, 0.4789, 0.4056], ["Y", 0.0381, 0.0415, 0.245], ["La", 0.363, 0.7817, 0.7912], ["O", 0.1982, 0.9732, 0.3664], ["O", 0.7461, 0.5576, 0.6323], ["O", 0.7095, 0.9463, 0.1125], ["La", 0.6263, 0.8912, 0.6428], ["O", 0.3949, 0.312, 0.1366], ["O", 0.3042, 0.738, 0.3297], ["O", 0.4983, 0.7108, 0.9119], ["Y", 0.141, 0.2619, 0.8341], ["La", 0.5819, 0.1181, 0.4516], ["Y", 0.1428, 0.7936, 0.4128], ["O", 0.5322, 0.5356, 0.1183], ["Y", 0.374, 0.1335, 0.1027], ["O", 0.5337, 0.0828, 0.6446], ["O", 0.742, 0.2963, 0.5963], ["O", 0.4659, 0.117, 0.2756], ["Y", 0.3848, 0.0971, 0.7842], ["O", 0.3009, 0.4868, 0.0034], ["La", 0.8772, 0.422, 0.7053], ["O", 0.1167, 0.6465, 0.0974], ["Y", 0.6322, 0.4281, 0.5188], ["O", 0.9934, 0.4285, 0.5446], ["O", 0.2489, 0.1856, 0.685], ["O", 0.2728, 0.5135, 0.5314], ["O", 0.9736, 0.7317, 0.6434], ["La", 0.4068, 0.6464, 0.4878], ["La", 0.3373, 0.6174, 0.1542], ["Y", 0.9254, 0.0693, 0.7599], ["La", 0.1219, 0.5859, 0.6504], ["O", 0.8903, 0.122, 0.1355], ["La", 0.8753, 0.2934, 0.4016], ["O", 0.5294, 0.9164, 0.4157], ["O", 0.0342, 0.9945, 0.6052], ["O", 0.0588, 0.6282, 0.4203], ["O", 0.7829, 0.6645, 0.2181], ["La", 0.5437, 0.9139, 0.9956], ["O", 0.6692, 0.2871, 0.3348], ["La", 0.8917, 0.2589, 0.9978], ["O", 0.4979, 0.5055, 0.6378]]}, "run_times": ["r²SCAN and HSE06 on the channel's crystal in our DFT code (8 atoms): 8 s on 16 vCPUs (Intel Xeon).", "melt, quench and vibrations of the glass with PET-MAD, 6 runs (95 atoms): 1,026 to 1,241 s each on 4 vCPUs (AMD EPYC, Intel Xeon).", "r²SCAN relaxation of the glass in our DFT code, 6 runs (95 atoms): 117 to 526 s each on 16 vCPUs (AMD EPYC).", "levels of the glass in our DFT code, once with HSE06 and twice with dielectric-dependent PBE0, 6 runs (95 atoms): 269 to 451 s each on 16 vCPUs (AMD EPYC).", "melt and quench of the insulator on the channel with PET-MAD, 10 runs (265 atoms): 1,168 to 1,535 s each on 16 vCPUs (AMD EPYC).", "r²SCAN relaxation of the stack in our DFT code, 10 runs (361 atoms): 256 to 738 s each on 16 vCPUs (AMD EPYC, Intel Xeon)."]}